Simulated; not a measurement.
{"series": "Ag adatoms at steps of Zn", "what_changes": "the step", "about": "These values are gathered from the members' own records, and the series may have further members that aren't given here. A pair of members is compared in the methods that have both. The methods disagree on it if two put it in opposite orders, each by more than any stated margin, and it's otherwise too close to tell if one is within that margin. Signs are counted likewise. A percentage is null where the mean size is within the margin. Agreement between methods doesn't show that they're right.", "quantities": [{"quantity": "barrier for hopping along the step's foot, in eV", "methods_and_checks": ["Plane-wave PAW in the DFT code. Sites and paths were searched on a learned potential that was corrected to each member's first method, and were converged in every semilocal one, while any hybrid's values are single points. The steps lie only four to six rows apart, and wider terraces weren't tried. That, the slab's thinness and its k-mesh can each move a small value by a large part of itself. A barrier for hopping is the highest saddle on the lowest route that was found from the adatom's lowest site to a copy of it, less that site's energy. Against 5 measured barriers along steps, r²SCAN+rVV10's median error is 35% (0.27 eV), and against 10 measured Ehrlich–Schwoebel barriers it is 0.15 eV (120% of their mean size), with 0.68 eV the worst. PBEsol's are 39% and 136%, and RPBE's 30% and 98%. Always guessing the median measured value would err by 18% and 0.05 eV (44%), so both miss our marks. It was noticed afterwards that one measured descent probably counts from a trap at the step's brink. Counted so, r²SCAN+rVV10's median error falls to 0.10 eV (85%), which still misses. Real steps have kinks, at which descent can be easier."], "members": [{"member": "a B step (with a triangular microfacet) of Zn(0001)", "r²SCAN+rVV10": 0.297, "PBEsol": 0.308, "RPBE": 0.26}, {"member": "an A step (with a square microfacet) of Zn(0001)", "r²SCAN+rVV10": 0.265, "PBEsol": 0.256, "RPBE": 0.212}], "agreement": {"margin": 0.02, "all methods": {"on_each_member's_sign": {"agree": 2, "disagree": 0}, "on_each_pair's_order": {"agree": 1, "disagree": 0}}, "PBEsol against r²SCAN+rVV10": {"on_each_member's_sign": {"agree": 2, "disagree": 0}, "on_each_pair's_order": {"agree": 1, "disagree": 0}, "mean_difference": 0.001, "mean_absolute_difference_as_percent_of_the_mean_size": 3.6, "mean_absolute_difference_in_changes_between_members_as_percent_of_their_mean_size": 62.5}, "RPBE against r²SCAN+rVV10": {"on_each_member's_sign": {"agree": 2, "disagree": 0}, "on_each_pair's_order": {"agree": 1, "disagree": 0}, "mean_difference": -0.045, "mean_absolute_difference_as_percent_of_the_mean_size": 16.0, "mean_absolute_difference_in_changes_between_members_as_percent_of_their_mean_size": 50.0}}}, {"quantity": "Ehrlich–Schwoebel barrier, by a hop, in eV", "methods_and_checks": ["Plane-wave PAW in the DFT code. Sites and paths were searched on a learned potential that was corrected to each member's first method, and were converged in every semilocal one, while any hybrid's values are single points. The steps lie only four to six rows apart, and wider terraces weren't tried. That, the slab's thinness and its k-mesh can each move a small value by a large part of itself. An Ehrlich–Schwoebel barrier is the descent's saddle less that of the terrace's hop. Against 5 measured barriers along steps, r²SCAN+rVV10's median error is 35% (0.27 eV), and against 10 measured Ehrlich–Schwoebel barriers it is 0.15 eV (120% of their mean size), with 0.68 eV the worst. PBEsol's are 39% and 136%, and RPBE's 30% and 98%. Always guessing the median measured value would err by 18% and 0.05 eV (44%), so both miss our marks. It was noticed afterwards that one measured descent probably counts from a trap at the step's brink. Counted so, r²SCAN+rVV10's median error falls to 0.10 eV (85%), which still misses. Real steps have kinks, at which descent can be easier."], "members": [{"member": "a B step (with a triangular microfacet) of Zn(0001)", "r²SCAN+rVV10": -0.089, "PBEsol": -0.071, "RPBE": -0.117}, {"member": "an A step (with a square microfacet) of Zn(0001)", "r²SCAN+rVV10": -0.112, "PBEsol": -0.094, "RPBE": -0.11}], "agreement": {"margin": 0.02, "all methods": {"on_each_member's_sign": {"agree": 2, "disagree": 0}, "on_each_pair's_order": {"agree": 0, "disagree": 0, "too_close_to_tell": 1}}, "PBEsol against r²SCAN+rVV10": {"on_each_member's_sign": {"agree": 2, "disagree": 0}, "on_each_pair's_order": {"agree": 1, "disagree": 0}, "mean_difference": 0.018, "mean_absolute_difference_as_percent_of_the_mean_size": 17.9, "mean_absolute_difference_in_changes_between_members_as_percent_of_their_mean_size": 0.0}, "RPBE against r²SCAN+rVV10": {"on_each_member's_sign": {"agree": 2, "disagree": 0}, "on_each_pair's_order": {"agree": 0, "disagree": 0, "too_close_to_tell": 1}, "mean_difference": -0.013, "mean_absolute_difference_as_percent_of_the_mean_size": 14.9, "mean_absolute_difference_in_changes_between_members_as_percent_of_their_mean_size": 130.4}}}, {"quantity": "Ehrlich–Schwoebel barrier, by exchange, in eV", "methods_and_checks": ["Plane-wave PAW in the DFT code. Sites and paths were searched on a learned potential that was corrected to each member's first method, and were converged in every semilocal one, while any hybrid's values are single points. The steps lie only four to six rows apart, and wider terraces weren't tried. That, the slab's thinness and its k-mesh can each move a small value by a large part of itself. An Ehrlich–Schwoebel barrier is the descent's saddle less that of the terrace's hop. Against 5 measured barriers along steps, r²SCAN+rVV10's median error is 35% (0.27 eV), and against 10 measured Ehrlich–Schwoebel barriers it is 0.15 eV (120% of their mean size), with 0.68 eV the worst. PBEsol's are 39% and 136%, and RPBE's 30% and 98%. Always guessing the median measured value would err by 18% and 0.05 eV (44%), so both miss our marks. It was noticed afterwards that one measured descent probably counts from a trap at the step's brink. Counted so, r²SCAN+rVV10's median error falls to 0.10 eV (85%), which still misses. Real steps have kinks, at which descent can be easier."], "members": [{"member": "a B step (with a triangular microfacet) of Zn(0001)", "r²SCAN+rVV10": -0.148, "PBEsol": -0.154, "RPBE": -0.117}, {"member": "an A step (with a square microfacet) of Zn(0001)", "r²SCAN+rVV10": -0.123, "PBEsol": -0.132, "RPBE": -0.092}], "agreement": {"margin": 0.02, "all methods": {"on_each_member's_sign": {"agree": 2, "disagree": 0}, "on_each_pair's_order": {"agree": 1, "disagree": 0}}, "PBEsol against r²SCAN+rVV10": {"on_each_member's_sign": {"agree": 2, "disagree": 0}, "on_each_pair's_order": {"agree": 1, "disagree": 0}, "mean_difference": -0.0075, "mean_absolute_difference_as_percent_of_the_mean_size": 5.5, "mean_absolute_difference_in_changes_between_members_as_percent_of_their_mean_size": 12.0}, "RPBE against r²SCAN+rVV10": {"on_each_member's_sign": {"agree": 2, "disagree": 0}, "on_each_pair's_order": {"agree": 1, "disagree": 0}, "mean_difference": 0.031, "mean_absolute_difference_as_percent_of_the_mean_size": 22.9, "mean_absolute_difference_in_changes_between_members_as_percent_of_their_mean_size": 0.0}}}, {"quantity": "energy at the step's foot, from the terrace, in eV", "methods_and_checks": ["Plane-wave PAW in the DFT code. Sites and paths were searched on a learned potential that was corrected to each member's first method, and were converged in every semilocal one, while any hybrid's values are single points. The steps lie only four to six rows apart, and wider terraces weren't tried. That, the slab's thinness and its k-mesh can each move a small value by a large part of itself. It is negative where the step's foot binds the adatom more strongly than the terrace does. It wasn't checked against measurements."], "members": [{"member": "a B step (with a triangular microfacet) of Zn(0001)", "r²SCAN+rVV10": -0.922, "PBEsol": -0.913, "RPBE": -0.653}, {"member": "an A step (with a square microfacet) of Zn(0001)", "r²SCAN+rVV10": -1.021, "PBEsol": -0.988, "RPBE": -0.729}], "agreement": {"margin": 0.02, "all methods": {"on_each_member's_sign": {"agree": 2, "disagree": 0}, "on_each_pair's_order": {"agree": 1, "disagree": 0}}, "PBEsol against r²SCAN+rVV10": {"on_each_member's_sign": {"agree": 2, "disagree": 0}, "on_each_pair's_order": {"agree": 1, "disagree": 0}, "mean_difference": 0.021, "mean_absolute_difference_as_percent_of_the_mean_size": 2.2, "mean_absolute_difference_in_changes_between_members_as_percent_of_their_mean_size": 24.2}, "RPBE against r²SCAN+rVV10": {"on_each_member's_sign": {"agree": 2, "disagree": 0}, "on_each_pair's_order": {"agree": 1, "disagree": 0}, "mean_difference": 0.28, "mean_absolute_difference_as_percent_of_the_mean_size": 28.9, "mean_absolute_difference_in_changes_between_members_as_percent_of_their_mean_size": 23.2}}}, {"quantity": "adsorption energy at the step's foot, in eV", "methods_and_checks": ["Plane-wave PAW in the DFT code. Sites and paths were searched on a learned potential that was corrected to each member's first method, and were converged in every semilocal one, while any hybrid's values are single points. The steps lie only four to six rows apart, and wider terraces weren't tried. That, the slab's thinness and its k-mesh can each move a small value by a large part of itself. An adsorption energy is from the clean slab and the free atom, and is negative where the atom binds. Against 26 measured adsorption energies of metal atoms, nearly all on metals, r²SCAN+rVV10's median error is 26% (0.53 eV; always guessing the measured median gives 15%), and it binds too strongly in 21. That misses our mark of 10%."], "members": [{"member": "a B step (with a triangular microfacet) of Zn(0001)", "r²SCAN+rVV10": -2.777, "PBEsol": -2.766, "RPBE": -1.8}, {"member": "an A step (with a square microfacet) of Zn(0001)", "r²SCAN+rVV10": -2.863, "PBEsol": -2.833, "RPBE": -1.911}], "agreement": {"margin": 0.02, "all methods": {"on_each_member's_sign": {"agree": 2, "disagree": 0}, "on_each_pair's_order": {"agree": 1, "disagree": 0}}, "PBEsol against r²SCAN+rVV10": {"on_each_member's_sign": {"agree": 2, "disagree": 0}, "on_each_pair's_order": {"agree": 1, "disagree": 0}, "mean_difference": 0.0205, "mean_absolute_difference_as_percent_of_the_mean_size": 0.7, "mean_absolute_difference_in_changes_between_members_as_percent_of_their_mean_size": 22.1}, "RPBE against r²SCAN+rVV10": {"on_each_member's_sign": {"agree": 2, "disagree": 0}, "on_each_pair's_order": {"agree": 1, "disagree": 0}, "mean_difference": 0.965, "mean_absolute_difference_as_percent_of_the_mean_size": 34.2, "mean_absolute_difference_in_changes_between_members_as_percent_of_their_mean_size": 29.1}}}]}